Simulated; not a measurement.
{"formula": "NbN", "space_group": "Fm-3m", "property": "an error bar on a formation energy", "method": {"name": "BEEF-vdW's ensemble, starting from the crystal as relaxed in r²SCAN", "program": "VASP 6.6.1", "settings": {"compare": "elements"}, "run_in": "BEEF-vdW", "as_run": ["Energies in BEEF-vdW, by VASP. Each spread is one standard deviation over its ensemble of functionals, with the structures and densities held.", "The crystal was relaxed again in BEEF-vdW, without spin, as its ground state had no moments, and its volume grew by 1.2%."], "by_quantity": ["formation energy: BEEF-vdW, with its ensemble's spread"], "in_general": "The crystal, its elements and competing phases are relaxed in BEEF-vdW, a trained functional with an ensemble of variants (Wellendorff et al., 2012). Of our 124 nonmagnetic compounds, 65% had a measured enthalpy within one spread. BEEF-vdW's formation enthalpies were 0.18 eV per atom too shallow for insulators, 0.12 for carbides, nitrides and borides, and about right for intermetallics. The spread misses errors that all variants share, as in NiO. VASP gives the energies, their parts, forces and stresses, and ASE makes the ensemble's members from the parts. Our own scripts step the structures to their minima, take differences between phases, and work out the members' spread and shares."}, "notes": ["Energies in BEEF-vdW, by VASP. Each spread is one standard deviation over its ensemble of functionals, with the structures and densities held.", "It wasn't set against any competing phase."], "structure": {"cell": {"a": 4.411}, "sites": [["Nb", "4a", 0, 0, 0], ["N", "4b", 0.5, 0.5, 0.5]], "relaxed_in": "r²SCAN", "starting_structure": "a measured one from the Crystallography Open Database"}, "values": {"formation_energy_in_BEEF-vdW_in_eV_per_atom": -0.875, "spread_of_the_formation_energy_over_BEEF-vdW's_ensemble_in_eV_per_atom": 0.217}, "notes_on_the_results": {"notes": ["The crystal was relaxed again in BEEF-vdW, without spin, as its ground state had no moments, and its volume grew by 1.2%.", "Formation energy: −0.875 eV per atom, with a spread of 0.217, from bcc Nb (space group Im-3m) and N₂ molecules."], "on_the_method": {"uncertainty_of_the_calculation": {"formation energy": "0.22 eV per atom"}}}, "run_times": {"this_calculation": ["VASP, BEEF-vdW single point (2 atoms, 6×6×6 k-mesh, light settings): 8 s on 16 vCPUs (Intel Xeon).", "The learned potential PET-OMat, finite-difference Hessian to precondition DFT's relaxation, 2 runs (2 atoms): 10 to 12 s each on 4 vCPUs (AMD EPYC).", "VASP, BEEF-vdW relaxation, 2 runs (2 atoms, 3 steps): 40 s (13×13×13 k-mesh) and 53 s (17×17×17 k-mesh) on 16 vCPUs (AMD EPYC).", "VASP, BEEF-vdW single point with its error ensemble, 3 runs: from 22 s (2 atoms, 17×17×17 k-mesh) to 3.0 min (2 atoms, 1 k-point) on 16 vCPUs, summing to 3.7 min.", "Together these used 88 vCPU-minutes."]}}